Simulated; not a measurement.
{"formula": "AgScSnS3", "space_group": "Cmcm", "property": "electronic permittivity and Born charges", "method": {"name": "HSE06 perturbation theory, with the ions held, on the structure from r²SCAN", "program": "dft", "known_error": "In our tests of HSE06 on 19 crystals without moments, the electronic permittivity was typically 2% from the measured one, and at worst 35% too low."}, "notes": ["The indices and the reflectance, at normal incidence, hold well below the gap and above the vibrations, and the polarisability is by Clausius and Mossotti's relation. A single permittivity is a mean over directions, and the single index and the reflectance follow from the mean electronic permittivity. The principal indices are listed lowest first, and the birefringence is their spread.", "Tensors have x along a and y in the plane of a and b, and a Born tensor is that of the atom at its site's listed position, with a row for each direction of the field. An element's sites are numbered in the structure's order.", "The values leave out spin–orbit coupling.", "The remaining notes are on the crystal's structure and ground state.", "r²SCAN puts Cu's and Ag's filled d levels too high, so such a compound's gap is typically 0.6 to 1.1 eV too narrow, and can close."], "caution": "Some of these results are doubtful; see the notes after them.", "values": {"electronic_permittivity": 8.8, "refractive_index": 2.97, "principal_refractive_indices": [2.941, 2.975, 2.981], "birefringence": 0.04, "reflectance_below_the_gap": 0.246, "electronic_polarisability_Å3_per_formula_unit": 23.3, "electronic_permittivity_tensor": [[8.65, 0, 0], [0, 8.85, 0], [0, 0, 8.89]], "born_charges_e": [{"site": "Ag", "mean": 1.09, "tensor": [[0.76, 0, 0], [0, 1.05, 0], [0, 0, 1.46]]}, {"site": "Sc", "mean": 3.95, "tensor": [[4.59, 0, 0], [0, 4.05, 1.68], [0, 0.61, 3.22]]}, {"site": "Sn", "mean": 3.25, "tensor": [[2.8, 0, 0], [0, 2.3, 0], [0, 0, 4.64]]}, {"site": "S1", "mean": -2.94, "tensor": [[-3.03, 0, 0], [0, -2.67, 0], [0, 0, -3.11]]}, {"site": "S2", "mean": -2.68, "tensor": [[-2.56, 0, 0], [0, -2.37, 0.06], [0, -0.16, -3.11]]}]}, "structure": {"cell": {"a": 3.763, "b": 14.116, "c": 10.175}, "sites": [["Ag", "4c", 0, 0.3369, 0.25], ["Sc", "4a", 0, 0, 0], ["Sn", "4c", 0, 0.6721, 0.25], ["S", "4c", 0, 0.0434, 0.25], ["S", "8f", 0, 0.3758, 0.0192]], "relaxed_in": "r²SCAN", "starting_structure": "a calculated one from the Open Quantum Materials Database"}, "ground_state": {"method": "r²SCAN", "program": "dft", "energy_above_hull_meV_per_atom": 39, "magnetic_order": "none"}, "notes_on_the_results": {"notes": ["Those differ slightly, which adds to the error of any difference between the runs, and can by itself fail a check.", "The field's first k-mesh was too coarse, so HSE06's response is from a finer one.", "Where the gap without exact exchange is narrow or closed, as it is here, HSE06's electronic permittivity can be far off.", "The structure's stability wasn't tested in HSE06. In r²SCAN a vibration at Γ is imaginary, at 31i cm⁻¹."]}, "run_times": {"this_property": ["HSE06 single point (12 atoms, 20 k-points): 8 s on 16 vCPUs (AMD EPYC).", "HSE06 DFPT permittivity and Born charges with their ground state (12 atoms, 20 k-points): 10 min on 16 vCPUs (AMD EPYC).", "r²SCAN DFPT permittivity and Born charges with their ground state (12 atoms, 20 k-points): 3.7 min on 4 vCPUs (Intel Xeon).", "r²SCAN DFPT permittivity and Born charges with their ground state (12 atoms, 81 k-points, further k-points of its own for the field's response): 43 s on 16 vCPUs (AMD EPYC).", "HSE06 DFPT permittivity and Born charges with their ground state (12 atoms, 80 k-points, further k-points of its own for the field's response): 4.0 min on 32 vCPUs (Intel Xeon).", "Together these used 5.4 vCPU-hours."]}}